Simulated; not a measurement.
{"material": "amorphous Hf₇₀Al₂₃Si₇ oxide", "family": "amorphous high-κ oxides", "design": {"base": "Hf", "second": "Al", "second_percent": 23, "third": "Si", "third_percent": 7, "fourth": null, "fourth_percent": 0, "nitrogen": 0}, "nominal_atomic_percent": {"Al": 7.97, "Hf": 24.26, "O": 65.34, "Si": 2.43}, "method": "One cell of this glass, which learned potentials quenched from the melt and DFT then relaxed. One cell's values scatter about the glass's. Springs kept the hot anions from pairing. So fast a quench leaves more disorder than a real glass has, and the composition may really crystallise or unmix. VASP then calculated the cells in r²SCAN+rVV10 at one k-point, without spin. A cell counts as relaxed if no force is over 0.15 eV/Å. A learned potential proposes how the ions follow a strain or a field, and directions in which it slides are pinned. That can leave one cell's modulus a fifth too high. The moduli are Voigt's averages, an upper bound. Neighbours are counted within 1.32 times the cation's usual distance to its three nearest anions, and their means are over the cations. The mean bond length averages each kind of bond's median. The formation energy is from the elements' crystals and molecules, whose runs had their own cutoff and k-meshes, with no correction. The electrons' responses are plain r²SCAN's. The spectrum is of independent electrons on a finer mesh, with the empty bands raised by HSE06's shift. Tauc's line is fitted where α is 30,000 to 200,000 per cm, and no gap is given where it ends well below the cells' lowest transitions. The index is at 633 nm, from ε∞ in a finite field, with that spectrum's dispersion.", "check_against_measurements": {"summary": "Against measurements on dense films and bulk glasses of oxides and oxynitrides, this method's mean error, and its root-mean-square error in a change, were: density 1% low and 5% (45 cases); Young's modulus 18% low and 21% (29 cases); index 1% high and 3% (34 cases); dielectric constant κ 3% low and 37% (76 cases); Tauc gap 13% low and 23% (31 cases, and 1 with no value). Over amorphous materials of all sorts, they were 1% high and 2% for 50 bond lengths, and 1% high and 13% for 53 coordination numbers. No formation energy or thermal conductivity was compared.", "properties": {"density": {"bar": "met", "least_change_taken_as_resolved": "12%"}, "Young's modulus": {"bar": "missed, with an error in a change of 21% (23% among films), against a bar of 11% and 64% for predicting no change", "least_change_taken_as_resolved": "26%"}, "refractive index": {"bar": "missed, with an error in a change of 4.1% among films, against a bar of 3.5% and 19% for predicting no change", "least_change_taken_as_resolved": "7%"}, "dielectric constant κ": {"bar": "missed, with an error in a change of 37% (45% among films), against a bar of 15% and 90% for predicting no change", "least_change_taken_as_resolved": "57%"}, "Tauc gap": {"bar": "missed, with an error in a change of 23%, against a bar of 9% and 39% for predicting no change", "least_change_taken_as_resolved": "26%"}, "mean bond length": {"bar": "missed, with an error in a change of 2.7% among films, against a bar of 2% and 22% for predicting no change", "least_change_taken_as_resolved": "4%"}, "mean coordination number": {"bar": "missed, with an error in a change of 13% (15% among films), against a bar of 10% and 69% for predicting no change", "least_change_taken_as_resolved": "17%"}}}, "atoms_in_the_cell": {"Al": 8, "Hf": 24, "O": 66, "Si": 3}, "density_g_per_cm3": 7.564, "youngs_modulus_gpa": 144.708, "mean_coordination": 5.714, "mean_bond_length_angstrom": 2.026, "formation_energy_ev_per_atom": -3.535, "bulk_modulus_gpa": 139.919, "shear_modulus_gpa": 54.499, "failures": [], "structure_from_the_learned_potential": {"cubic_cell_side_angstrom": 10.754, "positions_angstrom": {"Al": [[6.536, 6.949, 5.645], [1.448, 9.22, 3.788], [0.356, 4.701, 7.341], [9.402, 6.697, 2.095], [10.204, 5.35, 10.18], [4.217, 10.455, 3.303], [2.762, 5.674, 5.951], [0.365, 4.445, 2.07]], "Hf": [[9.89, 0.384, 8.0], [4.914, 8.911, 0.605], [4.987, 1.37, 8.673], [6.309, 3.223, 5.727], [4.431, 5.032, 0.662], [7.043, 8.29, 3.027], [2.23, 10.633, 10.459], [9.628, 8.181, 6.029], [6.797, 10.137, 5.799], [7.181, 6.716, 10.163], [3.864, 6.738, 3.484], [8.824, 4.703, 4.846], [7.945, 3.629, 8.482], [2.054, 3.096, 0.178], [4.988, 1.342, 1.033], [3.433, 3.308, 3.41], [1.881, 7.192, 0.948], [4.676, 8.847, 8.108], [1.944, 8.208, 6.87], [7.817, 4.044, 1.676], [3.344, 0.872, 5.756], [8.136, 1.375, 3.55], [7.975, 1.052, 10.752], [10.286, 8.627, 9.653]], "O": [[4.462, 2.671, 5.161], [1.922, 2.164, 4.867], [5.699, 7.121, 4.119], [5.55, 7.841, 9.646], [6.957, 5.264, 8.873], [2.763, 8.64, 10.707], [0.331, 6.235, 2.206], [3.441, 1.566, 10.177], [0.42, 6.851, 10.228], [2.664, 10.39, 4.185], [0.216, 4.07, 0.331], [6.419, 5.123, 0.739], [0.797, 10.346, 9.005], [7.411, 3.411, 3.856], [1.302, 6.092, 6.812], [4.337, 10.222, 9.581], [7.199, 1.354, 5.385], [3.184, 7.592, 8.204], [6.156, 1.967, 10.142], [9.911, 1.851, 4.324], [8.396, 3.185, 10.726], [8.642, 1.686, 8.747], [9.112, 8.459, 2.139], [3.925, 3.15, 1.259], [4.09, 6.982, 1.34], [7.092, 2.047, 1.816], [7.422, 10.223, 3.709], [3.666, 10.532, 1.398], [3.438, 2.14, 7.56], [9.089, 0.39, 1.668], [0.625, 8.513, 5.177], [0.258, 1.365, 6.689], [5.791, 10.7, 7.525], [2.408, 5.295, 0.601], [4.956, 10.58, 5.008], [9.024, 10.242, 9.801], [5.098, 9.032, 2.73], [8.667, 7.595, 9.279], [1.16, 1.374, 0.44], [7.78, 8.201, 5.103], [0.052, 3.876, 5.734], [6.327, 10.533, 0.65], [9.588, 4.121, 2.843], [8.886, 5.828, 0.6], [9.815, 4.747, 8.565], [5.981, 8.193, 6.742], [3.223, 7.333, 5.446], [0.124, 10.118, 3.192], [1.693, 3.365, 2.339], [8.352, 3.561, 6.499], [4.579, 4.91, 2.759], [9.424, 6.25, 5.936], [4.503, 1.462, 2.995], [8.778, 10.014, 6.724], [3.764, 4.711, 6.961], [0.346, 9.289, 0.741], [2.759, 5.099, 4.315], [6.137, 2.804, 7.676], [8.168, 6.231, 3.242], [1.58, 3.813, 8.37], [0.013, 8.366, 7.683], [3.025, 9.974, 6.962], [6.713, 7.831, 1.13], [2.253, 7.957, 2.854], [6.776, 5.245, 5.639], [3.859, 4.014, 9.553]], "Si": [[10.042, 9.831, 1.89], [3.19, 3.74, 8.09], [0.342, 2.278, 5.344]]}}, "structure_relaxed_by_dft": {"cubic_cell_side_angstrom": 10.738, "positions_angstrom": {"Al": [[6.543, 6.931, 5.644], [1.435, 9.206, 3.79], [0.34, 4.713, 7.331], [9.385, 6.684, 2.084], [10.186, 5.338, 10.166], [4.197, 10.424, 3.294], [2.742, 5.685, 5.933], [0.371, 4.434, 2.064]], "Hf": [[9.877, 0.372, 7.988], [4.906, 8.891, 0.596], [4.972, 1.38, 8.662], [6.314, 3.213, 5.721], [4.421, 5.027, 0.661], [7.029, 8.266, 3.019], [2.237, 10.62, 10.449], [9.613, 8.161, 6.032], [6.791, 10.115, 5.785], [7.168, 6.709, 10.138], [3.865, 6.747, 3.477], [8.83, 4.678, 4.845], [7.93, 3.613, 8.483], [2.051, 3.091, 0.17], [4.992, 1.344, 1.042], [3.43, 3.306, 3.404], [1.881, 7.177, 0.945], [4.675, 8.848, 8.089], [1.944, 8.224, 6.865], [7.793, 4.057, 1.692], [3.357, 0.885, 5.738], [8.119, 1.37, 3.534], [7.967, 1.05, 10.735], [10.275, 8.612, 9.646]], "O": [[4.464, 2.663, 5.159], [1.923, 2.16, 4.849], [5.694, 7.099, 4.129], [5.534, 7.824, 9.626], [6.935, 5.247, 8.86], [2.761, 8.628, 10.675], [0.331, 6.227, 2.186], [3.44, 1.563, 10.165], [0.416, 6.838, 10.211], [2.65, 10.373, 4.185], [0.212, 4.059, 0.328], [6.404, 5.112, 0.723], [0.805, 10.337, 8.999], [7.404, 3.406, 3.843], [1.29, 6.102, 6.808], [4.355, 10.212, 9.578], [7.189, 1.35, 5.367], [3.192, 7.572, 8.173], [6.157, 1.952, 10.126], [9.892, 1.867, 4.315], [8.382, 3.185, 10.72], [8.633, 1.672, 8.739], [9.09, 8.446, 2.124], [3.926, 3.142, 1.26], [4.07, 6.973, 1.333], [7.061, 2.048, 1.818], [7.41, 10.2, 3.702], [3.669, 10.512, 1.404], [3.419, 2.139, 7.544], [9.07, 0.398, 1.675], [0.622, 8.485, 5.172], [0.264, 1.348, 6.673], [5.754, 10.703, 7.483], [2.399, 5.276, 0.587], [4.95, 10.548, 4.986], [9.015, 10.223, 9.803], [5.076, 8.994, 2.732], [8.654, 7.593, 9.249], [1.159, 1.367, 0.46], [7.778, 8.178, 5.084], [0.064, 3.872, 5.73], [6.325, 10.506, 0.664], [9.577, 4.125, 2.832], [8.867, 5.824, 0.588], [9.785, 4.744, 8.554], [5.995, 8.182, 6.739], [3.208, 7.341, 5.423], [0.1, 10.103, 3.212], [1.7, 3.364, 2.333], [8.348, 3.539, 6.493], [4.573, 4.911, 2.749], [9.409, 6.226, 5.945], [4.488, 1.452, 3.002], [8.756, 9.995, 6.712], [3.743, 4.711, 6.938], [0.35, 9.279, 0.752], [2.755, 5.096, 4.303], [6.128, 2.801, 7.67], [8.141, 6.211, 3.219], [1.562, 3.811, 8.361], [0.015, 8.384, 7.677], [3.038, 9.968, 6.964], [6.693, 7.797, 1.125], [2.243, 7.963, 2.841], [6.783, 5.227, 5.626], [3.853, 3.99, 9.534]], "Si": [[10.022, 9.82, 1.895], [3.173, 3.739, 8.069], [0.347, 2.273, 5.336]]}}, "run_times": ["melt and quench on the learned potential PET-MAD-S 1.6 (with VASP's single points, to correct its pressure), 6 runs (98 to 101 atoms): 4,480 to 9,635 s each on 4 vCPUs (AMD EPYC, Intel Xeon).", "r²SCAN+rVV10 relaxation in VASP, 6 runs (98 to 101 atoms): 319 to 516 s each on 16 vCPUs (AMD EPYC).", "r²SCAN response to a field in VASP, 4 runs (98 to 101 atoms): 1,283 to 1,733 s each on 16 vCPUs (AMD EPYC, Intel Xeon).", "r²SCAN+rVV10 force constants in VASP, 4 runs (98 to 101 atoms): 677 to 1,317 s each on 16 vCPUs (AMD EPYC, Intel Xeon).", "r²SCAN+rVV10 elastic constants in VASP, 5 runs (98 to 101 atoms): 812 to 1,976 s each on 16 vCPUs (AMD EPYC, Intel Xeon).", "HSE06 levels in VASP, 4 runs (98 to 101 atoms): 201 to 386 s each on 16 vCPUs (AMD EPYC, Intel Xeon).", "r²SCAN optical spectrum in VASP, 4 runs (98 to 101 atoms): 515 to 937 s each on 16 vCPUs (AMD EPYC, Intel Xeon).", "r²SCAN+rVV10 elastic constants in VASP, with no result: 1,331 s on 16 vCPUs (AMD EPYC)."]}